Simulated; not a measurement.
{"formula": "RbOs2O6", "space_group": "Fd-3m", "property": "surface energy and work function", "of": {"face": "(2 1 0)", "terminations": ["O, with RbO2 at 0.27 Å, O at 0.53 Å and Os2O2 at 0.79 Å beneath it as cut", "Os2O2, with O at 0.34 Å beneath it as cut"]}, "method": {"name": "r²SCAN on a slab", "program": "dft", "known_error": "In our r²SCAN tests on four faces of Fe and Ni, work functions were 0.25 to 1.0 eV too low, and Fe's mean surface energy matched measurement; other magnets' are untested."}, "notes": ["The slab was started in the crystal's magnetic order, and no other was tried at the face.", "The surface stress is rough: in our test on one face of a metal, it went from 0.8 to 1.9 N/m with the mesh and the thickness.", "The moments are sizes, for each element's outermost atoms, however deep those lie. Each is within a sphere whose radius is about 0.4 of its atom's shortest bond, so a change in that bond at the face changes the value by that alone.", "The cut parts a slightly buckled plane of atoms, and a face that ends in the whole plane can have very different values.", "The cut breaks 23.6 Rb–O (3.04 to 3.64 Å) and 8.7 Os–O (1.90 to 1.92 Å) bonds per nm², for the two new faces together.", "The slab's two sides differ, so its energy and stress are their means, and any pair of numbers is in the order of the terminations.", "The slab is bare and stoichiometric. A learned potential (PET-OMat) chose its cut and starting positions, from which r²SCAN relaxed it, with its middle held. A reconstruction may have been missed, and no other thickness was tried.", "The values leave out spin–orbit coupling.", "The remaining notes are on the crystal's structure and ground state.", "Without a U, r²SCAN can turn an insulating oxide or halide with moments into a metal.", "The magnetic orders were compared without spin–orbit coupling, which is strong on Os, and can change which is lowest.", "r²SCAN can give a metal moments that are too large, or that the real one lacks, and can choose the wrong order."], "caution": "Some of these results are doubtful; see the notes after them.", "values": {"mean_surface_energy_J_per_m2": 0.84, "work_function_eV": [5.32, 5.29], "mean_tensile_surface_stress_averaged_over_directions_N_per_m": 0.0, "outer_atoms_move_out_from_slab_middle_A": [{"O": -0.51}, {"Os": -0.09, "O": {"least": -0.01, "greatest": 1.15}}], "moment_within_spheres_of_topmost_atoms_μB": [{"Os": 0.08}, {"Os": {"least": 0.07, "greatest": 0.49}}], "their_moment_within_spheres_in_the_crystal_μB": [{"Os": 0.66}, {"Os": 0.66}]}, "structure": {"origin_choice": 2, "cell": {"a": 10.113}, "sites": [["Rb", "8a", 0.125, 0.125, 0.125], ["Os", "16d", 0.5, 0.5, 0.5], ["O", "48f", 0.434, 0.125, 0.125]], "relaxed_in": "r²SCAN", "starting_structure": "a measured one from the Crystallography Open Database", "slab": {"atoms": 108, "thickness_A": 13.6, "surface_cell": {"a": 10.12, "b": 12.38, "gamma": 65.9}}}, "ground_state": {"method": "r²SCAN", "program": "dft", "energy_above_hull_meV_per_atom": 0, "magnetic_order": "antiferromagnetic"}, "notes_on_the_results": {"notes": ["Relaxing moves O atoms by up to 2.6 Å, so the values are of a face that has rearranged, and may no longer end as it was cut.", "Another cut of this face gives 0.79 J/m², as the mean of its two sides.", "The remaining notes are on the crystal's structure and ground state.", "In its magnetic order, a distortion shifts atoms by up to 0.08 Å, which is averaged out in the structure that is given.", "Spin–orbit coupling takes the ground state's density of states at the Fermi level from 0.25 to 0.33 per eV per atom."]}, "run_times": {"this_property": ["The learned potential PET-OMat, first guess at the structure, which DFT may not use (36 atoms): 10 s on 4 vCPUs (AMD EPYC).", "The learned potential PET-OMat, screening and relaxations of candidate slabs, 4 runs: from 2.4 min (at most 96 atoms, 1 face) to 6.3 min (at most 163 atoms, 3 faces) on 16 vCPUs, summing to 15 min.", "r²SCAN relaxation in a fixed cell, 6 runs (spin-polarised, cell with vacuum): from 14 min (72 atoms, 18 k-points, 15 steps) to 63 min (108 atoms, 12 k-points, 20 steps) on 16 vCPUs, summing to 2.7 h.", "r²SCAN single point, 9 runs (spin-polarised): from 1.7 min (36 atoms, 448 k-points) to 19 min (108 atoms, 30 k-points, cell with vacuum) on 16 vCPUs (Intel Xeon), summing to 90 min.", "Together these used 71 vCPU-hours.", "These runs were for 6 cuts of its faces together."]}}